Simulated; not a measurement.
{"formula": "VMn2CoIr2Ga2", "space_group": "P-4m2", "property": "magnetic ground state among collinear orders", "method": {"name": "r²SCAN", "program": "dft", "known_error": "On metals of V to Ni other than oxides and halides in our tests, it told rightly whether a magnet has a net moment or is an antiferromagnet in 82 of 96, made strong magnets' net moments 14% too large on average, and gave moments to 13 of 22 that have no magnetic order. Its competing phases and elements may have used any of our builds. Put on one zero, their energies agreed within 0.13 meV per atom in nine of ten, but about one magnetic run in fifty ended in another state."}, "notes": ["The moments are spins alone, and a site's is that within a sphere whose radius is about 0.4 of its atom's shortest bond.", "A label such as Ir2 counts that element's sites, in the structure's order.", "The values with spin–orbit coupling rest on a further run, with no atom moved and the spins started along c. All the others leave it out.", "The polarisation is averaged over about 0.1 eV.", "Moments that are too large can reverse the polarisation's sign, as they do in iron.", "In our tests r²SCAN made most magnetic metals' net moments too large, a few by over half. A weak moment can be several times too large, and even a large one may not be real."], "caution": "Some of these results are doubtful; see the notes after them.", "values": {"magnetic_order": "ferrimagnetic", "kind_of_order_is_decided_in_this_method": true, "net_moment_μB_per_formula_unit": 5.0, "magnetisation_T": 0.54, "site_moments_μB": {"V": -2.24, "Mn": 3.29, "Co": 1.34, "Ir2": 0.09, "Ga": -0.04}, "spin_polarisation_at_fermi_level_percent": 7, "with_spin_orbit": {"sizes_of_spin_moments_μB": {"V": 2.23, "Mn": 3.29, "Co": 1.36}, "net_spin_moment_μB_per_formula_unit": 5.04}, "without_it_on_the_same_k_points": {"sizes_of_spin_moments_μB": {"V": 2.25, "Mn": 3.29, "Co": 1.35}, "net_spin_moment_μB_per_formula_unit": 5.01}, "list_of_orders": [{"order": "the ground state's order (spins opposed in none of the Co–Mn pairs at 2.55 Å, all of the Mn–V pairs at 2.64 Å and none of the Mn–Mn pairs at 4.15 Å)", "energy_meV_per_magnetic_atom": -175}, {"order": "spins opposed in none of the Co–Mn pairs at 2.55 Å, half of the Mn–V pairs at 2.64 Å and none of the Mn–Mn pairs at 4.15 Å", "energy_meV_per_magnetic_atom": -112}, {"order": "spins opposed in half of the Co–Mn pairs at 2.55 Å, all of the Mn–V pairs at 2.64 Å and all of the Mn–Mn pairs at 4.15 Å", "energy_meV_per_magnetic_atom": -81}, {"order": "Mn opposed to V and Co (spins opposed in all of the Co–Mn pairs at 2.55 Å, all of the Mn–V pairs at 2.64 Å and none of the Mn–Mn pairs at 4.15 Å)", "energy_meV_per_magnetic_atom": -77}, {"order": "parallel spins (1.6 μB on V)", "energy_meV_per_magnetic_atom": 0}]}, "structure": {"cell": {"a": 4.217, "c": 6.021}, "sites": [["V", "1a", 0, 0, 0], ["Mn", "2g", 0, 0.5, 0.2522], ["Co", "1c", 0.5, 0.5, 0.5], ["Ir", "1b", 0.5, 0.5, 0], ["Ir", "1d", 0, 0, 0.5], ["Ga", "2g", 0, 0.5, 0.734]], "relaxed_in": "r²SCAN", "starting_structure": "a calculated one from the Open Quantum Materials Database"}, "ground_state": {"method": "r²SCAN", "program": "dft", "energy_above_hull_meV_per_atom": 0}, "notes_on_the_results": {"notes": ["By their coarse meshes of k-points, the list's energies can be several meV off.", "Spins are parallel out to 2.58 Å, and opposed in all of the Mn–V pairs at 2.60 Å.", "This is the lowest state found from 12 collinear starts. The list's distances and energies, per V or Mn or Co atom, are from rougher runs with fewer k-points, on the structure relaxed from parallel spins. With the two compared states relaxed and with the full k-points, this state lies 186 meV per V or Mn or Co atom below parallel spins. The list leaves out further states, from −60 up."]}}